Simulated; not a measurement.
{"formula": "GdRu2Si2", "space_group": "I4/mmm", "property": "Bader charges", "method": {"name": "r²SCAN, with Bader's analysis of the density", "program": "our DFT code", "known_error": "In our tests on over 100 crystals, our DFT code's and VASP's mean charges of an element differed by 0.01 e in the median, and by about 0.3 e at most, in perchlorates, where our DFT code's match a calculation with all the electrons."}, "notes": ["A Bader charge is not an oxidation state: in a salt it's usually smaller, and in an alloy it also counts how the atoms share the space.", "Our own script averages the atoms' charges, and gives any maximum of the density on a bond between two like atoms of a non-metal or metalloid to those atoms.", "Electrons between the atoms, as in an electride, count as an atom's unless the density has a maximum there.", "The remaining notes are on the crystal's structure and ground state.", "r²SCAN can choose the wrong magnetic order in a metal."], "caution": "The crystal's structure or ground state is in some doubt; see the notes after the results.", "values": {"mean_charges_e": {"Gd": 1.67, "Ru": -1.09, "Si": 0.25}, "mean_basin_volumes_Å3": {"Gd": 16.6, "Ru": 19.4, "Si": 14.2}}, "structure": {"cell": {"a": 4.173, "c": 9.607}, "sites": [["Gd", "2a", 0, 0, 0], ["Ru", "4d", 0, 0.5, 0.25], ["Si", "4e", 0, 0, 0.3663]], "relaxed_in": "r²SCAN", "starting_structure": "a calculated one from the Materials Project"}, "ground_state": {"method": "r²SCAN", "program": "our DFT code", "energy_above_hull_meV_per_atom": 0, "magnetic_order": "ferromagnetic", "kind_of_order_is_decided_in_this_method": false}, "notes_on_the_results": {"notes": ["The remaining notes are on the crystal's structure and ground state.", "The magnetic order is undecided, since the lowest states are too close to rank with confidence."]}, "run_times": {"this_property": ["Our DFT code, r²SCAN single point with Bader charges (5 atoms, 1,152 k-points, spin-polarised): 42 s on 4 vCPUs (AMD EPYC)."]}}